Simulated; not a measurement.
{"series": "Ions by the loss of CH2 from hydrocarbon radicals, in the gas", "what_changes": "the carbon skeleton", "about": "These values are gathered from the members' own records, and the series may have further members that aren't given here. A pair of members is compared in the methods that have both. The methods disagree on it if two put it in opposite orders, each by more than any stated margin, and it's otherwise too close to tell if one is within that margin. Signs are counted likewise. A percentage is null where the mean size is within the margin. Agreement between methods doesn't show that they're right.", "quantities": [{"quantity": "the threshold at 0 K of dissociative attachment, with the electron on what is lost, in eV", "methods_and_checks": ["A threshold is the least energy that an electron has to bring for the parts at rest, with no barrier or resonance calculated, and a negative one means that the step gives out energy. Single points in PySCF, in a triple-zeta basis with diffuse functions (quadruple zeta for CCSD(T)), on ωB97X-D3(BJ) structures, with a shared spin–orbit shift and, unless the value is vertical, zero-point energy. A member may never have been made. Each ion has the lowest form that any start reached. Other isomers weren't searched for, and may lie lower. Thresholds of attachment aren't checked against measurements."], "members": [{"member": "e⁻ + C2H5 → CH3 + CH2⁻", "ωB97M-V": 3.63, "PBE0-D3(BJ)": 3.71, "r²SCAN-D4": 3.5, "B2GP-PLYP-D3(BJ)": 3.63, "CCSD(T)": 3.56}, {"member": "e⁻ + CH2C≡CH → C2H + CH2⁻", "ωB97M-V": 5.79, "PBE0-D3(BJ)": 5.9, "r²SCAN-D4": 5.73, "B2GP-PLYP-D3(BJ)": 5.78, "CCSD(T)": 5.56}, {"member": "e⁻ + allyl → C2H3 + CH2⁻", "ωB97M-V": 4.69, "PBE0-D3(BJ)": 4.79, "r²SCAN-D4": 4.62, "B2GP-PLYP-D3(BJ)": 4.71, "CCSD(T)": 4.62}, {"member": "e⁻ + nPr → C2H5 + CH2⁻", "ωB97M-V": 3.54, "PBE0-D3(BJ)": 3.6, "r²SCAN-D4": 3.4, "B2GP-PLYP-D3(BJ)": 3.56, "CCSD(T)": 3.51}, {"member": "e⁻ + nBu → nPr + CH2⁻", "ωB97M-V": 3.55, "PBE0-D3(BJ)": 3.61, "r²SCAN-D4": 3.42, "B2GP-PLYP-D3(BJ)": 3.56, "CCSD(T)": 3.53}, {"member": "e⁻ + CH2Ph → Ph + CH2⁻", "note": "In the reference determinant of B2GP-PLYP-D3(BJ), CH2Ph is a mixture of spins (⟨S²⟩ is 0.95, against 0.75 for a pure doublet), which makes B2GP-PLYP-D3(BJ) less sure.", "ωB97M-V": 4.65, "PBE0-D3(BJ)": 4.71, "r²SCAN-D4": 4.53, "B2GP-PLYP-D3(BJ)": 4.57, "CCSD(T)": 4.6}], "agreement": {"margin": 0.05, "all methods": {"on_each_member's_sign": {"agree": 6, "disagree": 0}, "on_each_pair's_order": {"agree": 11, "disagree": 0, "too_close_to_tell": 4}}, "PBE0-D3(BJ) against ωB97M-V": {"on_each_member's_sign": {"agree": 6, "disagree": 0}, "on_each_pair's_order": {"agree": 13, "disagree": 0, "too_close_to_tell": 2}, "mean_difference": 0.0783, "mean_absolute_difference_as_percent_of_the_mean_size": 1.8, "mean_absolute_difference_in_changes_between_members_as_percent_of_their_mean_size": 2.5}, "r²SCAN-D4 against ωB97M-V": {"on_each_member's_sign": {"agree": 6, "disagree": 0}, "on_each_pair's_order": {"agree": 13, "disagree": 0, "too_close_to_tell": 2}, "mean_difference": -0.108, "mean_absolute_difference_as_percent_of_the_mean_size": 2.5, "mean_absolute_difference_in_changes_between_members_as_percent_of_their_mean_size": 3.8}, "B2GP-PLYP-D3(BJ) against ωB97M-V": {"on_each_member's_sign": {"agree": 6, "disagree": 0}, "on_each_pair's_order": {"agree": 13, "disagree": 0, "too_close_to_tell": 2}, "mean_difference": -0.00667, "mean_absolute_difference_as_percent_of_the_mean_size": 0.5, "mean_absolute_difference_in_changes_between_members_as_percent_of_their_mean_size": 3.8}, "CCSD(T) against ωB97M-V": {"on_each_member's_sign": {"agree": 6, "disagree": 0}, "on_each_pair's_order": {"agree": 11, "disagree": 0, "too_close_to_tell": 4}, "mean_difference": -0.0783, "mean_absolute_difference_as_percent_of_the_mean_size": 1.8, "mean_absolute_difference_in_changes_between_members_as_percent_of_their_mean_size": 7.6}}}, {"quantity": "the threshold at 0 K of dissociative ionisation, in eV", "methods_and_checks": ["A threshold is the least energy that an electron has to bring for the parts at rest, with no barrier or resonance calculated, and a negative one means that the step gives out energy. Single points in PySCF, in a triple-zeta basis with diffuse functions (quadruple zeta for CCSD(T)), on ωB97X-D3(BJ) structures, with a shared spin–orbit shift and, unless the value is vertical, zero-point energy. A member may never have been made. Each ion has the lowest form that any start reached. Other isomers weren't searched for, and may lie lower. The check that follows covers only the members that are marked as within it. On 16 measured thresholds of dissociative ionisation (of halomethanes, three hydrides and three carbonyls), ωB97M-V is off by a mean of 0.25 eV (2.1%), which passes the limit of 3% that was set beforehand, as do its trends."], "members": [{"member": "e⁻ + C2H5 → CH3⁺ + CH2 + 2 e⁻", "ωB97M-V": 14.01, "PBE0-D3(BJ)": 14.25, "r²SCAN-D4": 14.18, "B2GP-PLYP-D3(BJ)": 13.96, "CCSD(T)": 14.01}, {"member": "e⁻ + CH2C≡CH → C2H⁺ + CH2 + 2 e⁻", "ωB97M-V": 17.87, "PBE0-D3(BJ)": 17.86, "r²SCAN-D4": 17.6, "B2GP-PLYP-D3(BJ)": 17.82, "CCSD(T)": 17.78}, {"member": "e⁻ + allyl → C2H3⁺ + CH2 + 2 e⁻", "ωB97M-V": 13.8, "PBE0-D3(BJ)": 14.04, "r²SCAN-D4": 13.9, "B2GP-PLYP-D3(BJ)": 13.84, "CCSD(T)": 13.88}, {"member": "e⁻ + nPr → C2H5⁺ + CH2 + 2 e⁻", "ωB97M-V": 12.19, "PBE0-D3(BJ)": 12.31, "r²SCAN-D4": 12.22, "B2GP-PLYP-D3(BJ)": 12.2, "CCSD(T)": 12.24}, {"member": "e⁻ + nBu → nPr⁺ (rearranged) + CH2 + 2 e⁻", "note": "nPr⁺ has 1 stretched or broken C–H bond (1.97 Å) and 1 new C–H contact at a bonding distance (1.12 Å). So this value isn't comparable with an intact ion's.", "ωB97M-V": 11.29, "PBE0-D3(BJ)": 11.36, "r²SCAN-D4": 11.19, "B2GP-PLYP-D3(BJ)": 11.31, "CCSD(T)": 11.44}, {"member": "e⁻ + CH2Ph → Ph⁺ + CH2 + 2 e⁻", "note": "In the reference determinant of B2GP-PLYP-D3(BJ), CH2Ph is a mixture of spins (⟨S²⟩ is 0.95, against 0.75 for a pure doublet), which makes B2GP-PLYP-D3(BJ) less sure.", "ωB97M-V": 13.38, "PBE0-D3(BJ)": 13.51, "r²SCAN-D4": 13.3, "B2GP-PLYP-D3(BJ)": 13.29, "CCSD(T)": 13.47}], "agreement": {"margin": 0.05, "all methods": {"on_each_member's_sign": {"agree": 6, "disagree": 0}, "on_each_pair's_order": {"agree": 15, "disagree": 0}}, "PBE0-D3(BJ) against ωB97M-V": {"on_each_member's_sign": {"agree": 6, "disagree": 0}, "on_each_pair's_order": {"agree": 15, "disagree": 0}, "mean_difference": 0.132, "mean_absolute_difference_as_percent_of_the_mean_size": 1.0, "mean_absolute_difference_in_changes_between_members_as_percent_of_their_mean_size": 4.6}, "r²SCAN-D4 against ωB97M-V": {"on_each_member's_sign": {"agree": 6, "disagree": 0}, "on_each_pair's_order": {"agree": 15, "disagree": 0}, "mean_difference": -0.025, "mean_absolute_difference_as_percent_of_the_mean_size": 0.9, "mean_absolute_difference_in_changes_between_members_as_percent_of_their_mean_size": 7.5}, "B2GP-PLYP-D3(BJ) against ωB97M-V": {"on_each_member's_sign": {"agree": 6, "disagree": 0}, "on_each_pair's_order": {"agree": 15, "disagree": 0}, "mean_difference": -0.02, "mean_absolute_difference_as_percent_of_the_mean_size": 0.3, "mean_absolute_difference_in_changes_between_members_as_percent_of_their_mean_size": 2.4}, "CCSD(T) against ωB97M-V": {"on_each_member's_sign": {"agree": 6, "disagree": 0}, "on_each_pair's_order": {"agree": 15, "disagree": 0}, "mean_difference": 0.0467, "mean_absolute_difference_as_percent_of_the_mean_size": 0.6, "mean_absolute_difference_in_changes_between_members_as_percent_of_their_mean_size": 3.9}}}, {"quantity": "the threshold at 0 K of dissociative attachment, with the electron on what remains, in eV", "methods_and_checks": ["A threshold is the least energy that an electron has to bring for the parts at rest, with no barrier or resonance calculated, and a negative one means that the step gives out energy. Single points in PySCF, in a triple-zeta basis with diffuse functions (quadruple zeta for CCSD(T)), on ωB97X-D3(BJ) structures, with a shared spin–orbit shift and, unless the value is vertical, zero-point energy. A member may never have been made. Each ion has the lowest form that any start reached. Other isomers weren't searched for, and may lie lower. Thresholds of attachment aren't checked against measurements."], "members": [{"member": "e⁻ + C2H5 → CH3⁻ + CH2", "ωB97M-V": 4.23, "PBE0-D3(BJ)": 4.33, "r²SCAN-D4": 4.16, "B2GP-PLYP-D3(BJ)": 4.23, "CCSD(T)": 4.14}, {"member": "e⁻ + CH2C≡CH → C2H⁻ + CH2", "ωB97M-V": 3.29, "PBE0-D3(BJ)": 3.52, "r²SCAN-D4": 3.39, "B2GP-PLYP-D3(BJ)": 3.3, "CCSD(T)": 3.21}, {"member": "e⁻ + allyl → C2H3⁻ + CH2", "ωB97M-V": 4.64, "PBE0-D3(BJ)": 4.81, "r²SCAN-D4": 4.69, "B2GP-PLYP-D3(BJ)": 4.66, "CCSD(T)": 4.59}, {"member": "e⁻ + nPr → C2H5⁻ + CH2", "ωB97M-V": 4.44, "PBE0-D3(BJ)": 4.53, "r²SCAN-D4": 4.37, "B2GP-PLYP-D3(BJ)": 4.46, "CCSD(T)": 4.37}, {"member": "e⁻ + nBu → nPr⁻ + CH2", "ωB97M-V": 4.27, "PBE0-D3(BJ)": 4.34, "r²SCAN-D4": 4.16, "B2GP-PLYP-D3(BJ)": 4.25, "CCSD(T)": 4.18}, {"member": "e⁻ + CH2Ph → Ph⁻ + CH2", "note": "In the reference determinant of B2GP-PLYP-D3(BJ), CH2Ph is a mixture of spins (⟨S²⟩ is 0.95, against 0.75 for a pure doublet), which makes B2GP-PLYP-D3(BJ) less sure.", "ωB97M-V": 4.18, "PBE0-D3(BJ)": 4.34, "r²SCAN-D4": 4.21, "B2GP-PLYP-D3(BJ)": 4.07, "CCSD(T)": 4.12}], "agreement": {"margin": 0.05, "all methods": {"on_each_member's_sign": {"agree": 6, "disagree": 0}, "on_each_pair's_order": {"agree": 12, "disagree": 0, "too_close_to_tell": 3}}, "PBE0-D3(BJ) against ωB97M-V": {"on_each_member's_sign": {"agree": 6, "disagree": 0}, "on_each_pair's_order": {"agree": 12, "disagree": 0, "too_close_to_tell": 3}, "mean_difference": 0.137, "mean_absolute_difference_as_percent_of_the_mean_size": 3.3, "mean_absolute_difference_in_changes_between_members_as_percent_of_their_mean_size": 14.5}, "r²SCAN-D4 against ωB97M-V": {"on_each_member's_sign": {"agree": 6, "disagree": 0}, "on_each_pair's_order": {"agree": 12, "disagree": 0, "too_close_to_tell": 3}, "mean_difference": -0.0117, "mean_absolute_difference_as_percent_of_the_mean_size": 1.7, "mean_absolute_difference_in_changes_between_members_as_percent_of_their_mean_size": 19.9}, "B2GP-PLYP-D3(BJ) against ωB97M-V": {"on_each_member's_sign": {"agree": 6, "disagree": 0}, "on_each_pair's_order": {"agree": 13, "disagree": 0, "too_close_to_tell": 2}, "mean_difference": -0.0133, "mean_absolute_difference_as_percent_of_the_mean_size": 0.7, "mean_absolute_difference_in_changes_between_members_as_percent_of_their_mean_size": 10.3}, "CCSD(T) against ωB97M-V": {"on_each_member's_sign": {"agree": 6, "disagree": 0}, "on_each_pair's_order": {"agree": 13, "disagree": 0, "too_close_to_tell": 2}, "mean_difference": -0.0733, "mean_absolute_difference_as_percent_of_the_mean_size": 1.8, "mean_absolute_difference_in_changes_between_members_as_percent_of_their_mean_size": 4.0}}}]}